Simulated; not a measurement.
{"formula": "SrYAgS3", "space_group": "C2/m", "property": "relaxed structure and formation energy", "method": {"name": "r²SCAN", "program": "dft", "known_error": "On compounds other than oxides and halides in our tests, it missed measured formation enthalpies by 0.06 eV per atom and volumes by 1.6% on average. Its competing phases and elements may have used one too. Put on one zero, their energies agreed within 0.13 meV per atom in nine of ten, but about one magnetic run in fifty ended in another state."}, "notes": ["The hull is built from a list of measured and predicted phases of these elements, in the same method. Most of those were relaxed by a learned potential and then loosely by DFT, which in a few left the potential's cell as it was.", "In our tests the cohesive energies of 22 transition metals missed by 0.4 eV per atom on average, and a compound carries its elements' errors in proportion.", "A label such as S1 counts that element's sites, in the structure's order.", "Our list of phases has no other structure of this formula, so none was compared.", "r²SCAN puts Cu's and Ag's filled d levels too high, so such a compound's gap is typically 0.6 to 1.1 eV too narrow, and can close."], "values": {"formation_energy_eV_per_atom": -1.876, "energy_above_hull_meV_per_atom": 4, "cohesive_energy_eV_per_atom": 4.82, "band_gap_eV": 1.18, "gap_is_direct": false, "least_direct_gap_eV": 1.21, "density_g_per_cm3": 4.52, "volume_Å3_per_atom": 23.31, "magnetic_order": "none", "dimensions_of_bonding": 3, "is_polar": false, "nearest_neighbours_Å": {"Ag–S": 2.52, "Y–S": 2.75, "Sr–S": 3.0}, "neighbours": {"Ag": "5 S (4 at 2.52 to 2.69 and 1 at 3.26 Å) [distorted AgS₅ trigonal bipyramid]", "Sr": "7 S at 3.00 to 3.15 Å", "Y": "6 S (3 at 2.75, 2 at 2.76 and 1 at 2.77 Å) [YS₆ octahedron, angles 84 to 96°]", "S1": "2 Ag at 2.52 Å (180° apart) and 4 Sr at 3.00 Å", "S2": "4 Ag at 2.63 Å and 2 Y at 2.77 Å", "S3": "3 Y (1 at 2.75 and 2 at 2.76 Å), 2 Sr at 3.09 Å and 1 Ag at 3.26 Å", "S4": "1 Ag at 2.69 Å, 2 Y at 2.75 Å and 3 Sr (2 at 3.13 and 1 at 3.15 Å)"}, "shortest_distances_of_other_pairs_Å": {"Ag–Ag": 3.45, "Ag–Y": 3.53, "Ag–Sr": 3.74, "Sr–Sr": 3.97, "Y–Y": 3.97}, "lowest_mixture_of_other_formulas": [{"formula": "SrY2S4", "space_group": "Pnma", "share_of_atoms": 0.467, "formation_energy_eV_per_atom": -2.462, "structure_is_from": "the Materials Project"}, {"formula": "Sr2YAg5S6", "space_group": "C2/m", "share_of_atoms": 0.467, "formation_energy_eV_per_atom": -1.215, "structure_is_by_analogy": true}, {"formula": "SrS", "space_group": "Fm-3m", "share_of_atoms": 0.067, "formation_energy_eV_per_atom": -2.464, "structure_is_from": "the Materials Project"}], "energy_above_that_mixture_meV_per_atom": 4}, "structure": {"cell": {"a": 17.332, "b": 3.971, "c": 8.362, "beta": 103.61}, "sites": [["Ag", "4i", 0.021, 0, 0.7119], ["Sr", "4i", 0.3668, 0, 0.9297], ["Y", "4i", 0.3354, 0, 0.4137], ["S", "2a", 0, 0, 0], ["S", "2d", 0, 0.5, 0.5], ["S", "4i", 0.1724, 0, 0.3614], ["S", "4i", 0.1802, 0, 0.819]], "relaxed_in": "r²SCAN", "before_relaxation": {"source": "a calculated one, made by putting other elements into a structure from the Materials Project or the Crystallography Open Database and relaxing it with the learned potential PET-OMat", "space_group": "C2/m", "cell": {"a": 17.418, "b": 3.975, "c": 8.364, "beta": 103.3}, "sites": [["Ag", "4i", 0.0254, 0, 0.7134], ["Sr", "4i", 0.3675, 0, 0.9277], ["Y", "4i", 0.3352, 0, 0.4131], ["S", "2a", 0, 0, 0], ["S", "2d", 0, 0.5, 0.5], ["S", "4i", 0.1729, 0, 0.3626], ["S", "4i", 0.1811, 0, 0.8202]]}}, "notes_on_the_results": {"notes": ["DFT reaches this structure both by itself and after a learned potential has taken the relaxation's first steps. No distortion of lower symmetry was looked for, except any that an order of spins or orbitals brings, so the crystal may be unstable against one.", "Through its 5 S, Ag shares edges with 1 Ag, 4 Sr and 4 Y, and corners with 5 Ag (Ag–S–Ag 98 to 180°), 1 Sr and 1 Y. Through its 7 S, Sr shares faces with 2 Sr, edges with 4 Ag, 3 Sr and 4 Y, and corners with 1 Ag, 2 Sr and 4 Y. Through its 6 S, Y shares edges with 4 Ag, 4 Sr and 4 Y, and corners with 1 Ag, 4 Sr and 1 Y (Y–S–Y 180°).", "The formation energy is relative to fcc Ag, fcc Sr (ferromagnetic in r²SCAN, unlike the real metal; the moments lower that metal by about 8 meV per Sr atom), hcp Y (ferromagnetic in r²SCAN, unlike the real metal; the moments lower that metal by about 40 meV per Y atom) and orthorhombic S₈.", "No moments survive from a start with parallel spins.", "The band gap is indirect, from Γ to the zone-boundary point k = (1, 0, 0). The least direct gap lies at the zone-boundary point k = (1, 0, 0). Here k is in the reciprocal axes of the conventional cell."]}, "run_times": {"relaxation_and_ground_state": ["The learned potential PET-MAD, first guess at the structure, which DFT may not use (12 atoms): 14 s on 4 vCPUs (Intel Xeon).", "r²SCAN single point, 3 runs (12 atoms): from 22 s (36 k-points, spin-polarised) to 27 s (160 k-points) on 4 vCPUs (AMD EPYC), summing to 72 s.", "r²SCAN relaxation, 2 runs (12 atoms): 17 s (25 k-points, 4 steps) and 23 s (36 k-points, 5 steps) on 4 vCPUs (AMD EPYC).", "r²SCAN single point with band energies (12 atoms, 36 k-points, bands at 60 k-points): 7 s on 16 vCPUs (AMD EPYC).", "r²SCAN single point with band energies (12 atoms, 36 k-points, bands at 10 k-points): 11 s on 4 vCPUs (AMD EPYC).", "Together these used 11 vCPU-minutes."]}}